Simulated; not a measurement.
{"formula": "C3H9HgI3S", "space_group": "P2_1/c", "property": "orbital make-up of the electronic states", "method": {"name": "r²SCAN+rVV10, with Löwdin's projections of the states", "program": "our DFT code", "known_error": "In our tests on 61 crystals, our DFT code and VASP agreed within 0.05 eV on a centre and 1 point on a share nine times in ten, but another choice of orbitals often changes a share by 10 to 60% of itself, and typically moves a centre by 0.1 eV, or by 0.3 for an early metal's d and 0.7 for a metal's p."}, "notes": ["Our DFT code projects the states on free atoms' orbitals, made orthogonal by Löwdin's method, and our own script averages over energy, so counts and shares are approximate.", "A shell's centre is the mean energy of the middle 80% of its filled states, over all its element's atoms, and its marks are the means around their 10% and 90% points. Its count includes its share of the bonds, so a formally empty shell has one too.", "Energies are from the valence-band top, and states are counted down to −12 eV, or −17 for Hg 5d, C 2p, S 3p and I 5p. A shell may have gaps between its marks, so its centre is a mean and needn't be a level. Weight in a distant band can pull a mark far out, and the centre too.", "The shares of the highest filled and the lowest empty state are means over any states that are degenerate with them. Those within 0.3 eV can differ, since a flatter band nearby can outweigh that state.", "These states are calculated without spin–orbit coupling, which would split Hg 5d and I 5p.", "The remaining notes are on the crystal's structure and ground state.", "In a crystal of molecules, the gap in r²SCAN+rVV10 was typically 35 to 45% narrower than by G₀W₀ in our tests.", "With spin–orbit coupling a gap in r²SCAN+rVV10 is usually too narrow, so it needn't be nearer the real one than the gap without."], "caution": "Some of these results are doubtful; see the notes after them.", "structure": {"cell": {"a": 8.482, "b": 14.872, "c": 11.634, "beta": 128.26}, "sites": [["Hg", "4e", 0.1759, 0.0294, 0.429], ["C", "4e", 0.0954, 0.1855, 0.8835], ["C", "4e", 0.4154, 0.2231, 0.8838], ["C", "4e", 0.463, 0.1113, 0.0939], ["H", "4e", 0.0074, 0.7121, 0.7273], ["H", "4e", 0.0213, 0.1348, 0.9026], ["H", "4e", 0.158, 0.2393, 0.9645], ["H", "4e", 0.3165, 0.2434, 0.7692], ["H", "4e", 0.3904, 0.0633, 0.1185], ["H", "4e", 0.3982, 0.5833, 0.3778], ["H", "4e", 0.439, 0.2224, 0.4557], ["H", "4e", 0.4426, 0.6986, 0.5863], ["H", "4e", 0.5068, 0.6749, 0.3492], ["S", "4e", 0.2962, 0.1304, 0.9002], ["I", "4e", 0.0261, 0.5861, 0.3531], ["I", "4e", 0.104, 0.6348, 1.0078], ["I", "4e", 0.4604, 0.5945, 0.8289]], "relaxed_in": "r²SCAN+rVV10", "starting_structure": "a calculated one from the Materials Project"}, "values": {"filled_shells": {"Hg 5d": {"electrons_per_atom": 10.0, "centre_eV": -5.79, "lower_mark_eV": -6.0, "upper_mark_eV": -5.1}, "C 2p": {"electrons_per_atom": 3.3, "centre_eV": null, "lower_mark_eV": null, "upper_mark_eV": -4.1}, "H 1s": {"electrons_per_atom": 0.6, "centre_eV": -5.63, "lower_mark_eV": -8.9, "upper_mark_eV": -3.9}, "S 3p": {"electrons_per_atom": 3.6, "centre_eV": null, "lower_mark_eV": null, "upper_mark_eV": -2.7}, "I 5p": {"electrons_per_atom": 5.5, "centre_eV": -0.84, "lower_mark_eV": -2.8, "upper_mark_eV": -0.2}}, "shares_within_0.3_eV_of_the_valence_band_top_percent": {"I 5p": 95, "Hg 5d": 3, "C 2p": 1, "the rest": 1}, "shares_within_0.3_eV_of_the_conduction_band_bottom_percent": {"I 5p": 42, "H 1s": 2, "S 3p": 1, "C 2p": 1, "Hg 5d": 1, "the rest": 54}, "shares_of_the_highest_filled_state_percent": {"I 5p": 97, "Hg 5d": 2, "the rest": 1}, "shares_of_the_lowest_empty_state_percent": {"I 5p": 40, "H 1s": 2, "S 3p": 1, "C 2p": 1, "the rest": 55}}, "ground_state": {"method": "r²SCAN+rVV10", "program": "our DFT code", "energy_above_hull_meV_per_atom": 0, "magnetic_order": "none"}, "notes_on_the_results": {"notes": ["Part of C 2p lies far down, among the s bands, which pull its lower mark down to −7.4 eV, and can pull its centre too, which comes out at −5.56 eV, so neither is given as a value.", "Part of S 3p lies far down, among the s bands, which pull its lower mark down to −12.4 eV, and can pull its centre too, which comes out at −5.49 eV, so neither is given as a value.", "The rest of the states lies in shells that aren't named, such as most elements' outer s, or in no orbital, as between the atoms. At the conduction-band bottom it is so large that the named shells are a poor description. Most metals' empty p shells aren't projected on, so their neighbours' counts and shares take in part of that weight.", "The remaining notes are on the crystal's structure and ground state.", "The ground state's band edges weren't searched for again with spin–orbit coupling, so its gap with that may be too wide."]}, "run_times": {"this_property": ["Our DFT code, r²SCAN+rVV10 single point with density of states (68 atoms, 3×3×3 k-mesh, 168-point k-mesh for the density of states): 7.4 min on 16 vCPUs (Intel Xeon)."]}}